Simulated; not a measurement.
{"material": "amorphous SiO₂/largely crystalline HfO₂ with an oxide layer of 75% Dy and 25% Sn", "family": "dipole layers between amorphous silica and largely crystalline hafnia", "design": {"dopant": "Dy", "codopant": "Sn", "share": 25}, "added_cations_1e14_per_cm2": {"Dy": 5.44, "Sn": 1.81}, "method": "Learned potentials made this structure. NEP89 quenched the two films, and PET-MAD relaxed them, and then, with every mass set to 25 u, melted the middle of the stack at 5000 K, held it at 3200 K for 4.5 ps, cooled it to 1400 K in 9 ps and then to 100 K, and relaxed it. r²SCAN in our DFT code at 500 eV (PAW, Γ point, dipole correction) then relaxed it for up to 12 steps, towards 0.12 eV/Å. Atoms tagged 0 stayed where the potentials put them, and those tagged 2 moved as one body. The undoped stacks' and crystalline oxides' values were calculated beforehand in our DFT code, with the same PAW files. A threshold shift is the vacuum step of a blank, which is the same stack with a layer of HfO₂, less this stack's. The learned potential is poor for open 4f shells, so it melted Y in place of Dy, and only the DFT relaxation tells the two apart. There Dy is trivalent, with its 4f electrons held in the core, so their levels are left out of the gap.", "check_against_measurements": "This method missed its check: for six elements, differences between mean shifts were 0.32 V off, where 0.25 was allowed and predicting no change gives 0.44. That supports a large change's direction, and not its size. The other quantities are unchecked. Measured with Dy alone, in other stacks: about −0.25 V from a 1 nm cap, of which an unknown share reached the interface (Van Elshocht et al., Journal of Vacuum Science and Technology B 27, 209, 2009). No measured shift was compared for Sn.", "limits": "There is no silicon channel, gate metal or fixed charge, and the layer was put at the interface by hand. The potentials have no explicit long-range electrostatics. PET-MAD's energies favour large dipoles more than r²SCAN's do, so it probably exaggerates differences between layers. The slab's free faces can set its gap. The melt's height is fixed by an assumed volume for each oxide, which the added thickness mostly repeats.", "note": "This is one small glass. Its step scatters from glass to glass by 0.6 to 1.2 V, depending on the layer, so only the mean of many is a prediction. A state's shares are as our DFT code divides it among the atoms, and another division would give other shares.", "caution": "Some of these results are doubtful; see the notes after them.", "zero_of_the_shifts": "The blank only adds HfO₂ to HfO₂, which should shift nothing, yet its vacuum step lies 0.26 ± 0.05 V from that of the stack with no layer, for an unknown cause. So the zero of these shifts is unsure by about that much, and those from the blank were mostly more negative than the measured ones. This layer's mean shift is negative from the blank and positive from the stack with no layer, so the calculation doesn't show which way it moves a threshold.", "threshold_shift_of_all_cells_V": {"mean": -0.245, "standard_error": 0.073, "cells": 123, "mean_from_the_stack_with_no_layer": 0.01}, "r2SCAN": {"vacuum_step_hafnia_less_silica_eV": -1.196, "slab_gap_eV": 2.455, "highest_filled_state_shares": {"O": 0.93, "Si": 0.0, "Hf": 0.06, "Dy": 0.0, "Sn": 0.0}, "lowest_empty_state_shares": {"O": 0.53, "Si": 0.03, "Hf": 0.05, "Dy": 0.02, "Sn": 0.37}, "threshold_shift_V": -0.187, "largest_force_left_eV_per_angstrom": 0.836, "dopants": {"Dy": {"effective_coordination_number": 5.29, "oxygen_bond_angstrom": 2.274, "share_of_its_oxygens_on_Si": 0.44, "share_of_its_oxygens_on_Hf": 0.52}, "Sn": {"effective_coordination_number": 4.53, "oxygen_bond_angstrom": 2.02, "share_of_its_oxygens_on_Si": 0.5, "share_of_its_oxygens_on_Hf": 0.4}}, "Si_O_Si_bridges": 41, "oxygens_on_one_Si": 13, "O_O_bonds": 0}, "structure_from_the_learned_potentials": {"cell_angstrom": [10.5, 10.5, 29.0], "elements": "O O O O O O O O Si O Si O O O Si O Si O O Si O Si O O Si Si Si O O O Si O O O Si O Si O O O Si O O O O O O O O Si Si Si Si O Si O O O O Si O O Si O Si O Si O O O Si Si Hf O O Hf Hf O O O O Hf O O O O O Hf O Hf O O O O Hf O O Hf O Hf O Hf O O O O O O Hf O O O O Hf Hf Hf O Hf O O Hf O O O Hf O Hf O O O Hf Hf O O Hf O Hf O O O Hf O Hf O O O O Dy O Dy O Dy O O Sn Dy O O Sn O Dy O Dy O O", "tags": "001010101101101100101000000111100101010101101000101000101111001110101011212122221212212111121121211212122211222212112122112122122122112111121211111111111111111111111", "positions_angstrom": [[5.346, 7.885, 5.417], [6.791, 5.822, 5.818], [6.446, 8.328, 9.806], [0.037, 2.566, 6.633], [6.32, 6.684, 11.788], [3.437, 4.273, 8.052], [7.848, 8.873, 12.081], [1.665, 0.792, 5.665], [8.793, 9.873, 12.942], [8.448, 0.331, 10.23], [1.586, 2.216, 6.427], [7.26, 5.068, 9.797], [1.492, 7.63, 13.716], [2.336, 8.826, 7.164], [8.897, 0.326, 8.723], [1.615, 3.312, 9.811], [7.77, 0.373, 6.266], [4.191, 5.452, 5.794], [8.017, 4.706, 12.272], [1.474, 7.513, 7.64], [6.832, 2.264, 10.772], [8.383, 5.905, 6.087], [7.542, 0.557, 7.861], [5.347, 9.317, 7.614], [9.937, 8.491, 5.877], [5.214, 8.133, 8.728], [2.143, 9.734, 5.802], [0.2, 1.707, 14.217], [3.157, 6.586, 11.468], [3.908, 8.332, 9.616], [1.304, 8.981, 12.825], [5.153, 6.782, 7.813], [8.458, 3.424, 7.953], [5.435, 4.262, 11.536], [2.932, 2.97, 8.867], [4.787, 1.909, 12.461], [5.375, 6.476, 6.216], [5.274, 8.968, 12.305], [8.534, 5.994, 7.712], [2.003, 8.896, 11.368], [9.028, 3.075, 6.455], [9.599, 2.601, 10.764], [9.927, 4.84, 9.617], [8.937, 9.77, 5.967], [0.617, 4.442, 12.006], [9.098, 7.178, 5.341], [3.725, 9.862, 5.361], [1.899, 6.135, 6.86], [6.154, 5.825, 18.397], [8.52, 4.809, 8.823], [6.461, 8.32, 11.454], [2.922, 4.879, 6.621], [5.168, 9.394, 5.985], [10.449, 7.977, 7.332], [8.067, 4.903, 13.931], [0.84, 8.941, 5.098], [10.312, 0.191, 8.202], [1.989, 10.177, 13.746], [10.276, 9.411, 12.552], [1.593, 1.071, 14.68], [6.382, 10.398, 5.552], [2.355, 1.893, 7.814], [2.66, 7.702, 10.45], [4.205, 2.527, 9.839], [8.316, 1.699, 11.111], [8.192, 1.866, 5.758], [5.242, 2.654, 11.128], [2.261, 3.598, 5.829], [1.646, 7.261, 9.234], [8.988, 4.465, 5.603], [0.255, 3.808, 10.599], [6.783, 5.166, 11.343], [3.835, 2.38, 23.477], [1.8, 0.602, 20.24], [2.546, 4.133, 23.847], [5.269, 7.728, 18.504], [1.17, 4.132, 22.377], [0.048, 9.382, 22.08], [7.827, 5.875, 21.886], [7.822, 9.377, 21.886], [6.659, 9.282, 18.116], [3.832, 9.38, 23.477], [4.002, 8.585, 14.65], [5.301, 5.881, 22.079], [4.986, 7.63, 23.898], [9.094, 6.156, 17.849], [2.574, 9.38, 21.894], [5.169, 3.831, 18.623], [0.227, 7.741, 16.314], [3.151, 5.243, 16.426], [9.283, 1.569, 16.739], [7.792, 7.629, 23.838], [1.024, 2.274, 18.326], [6.642, 2.362, 18.186], [1.169, 7.633, 22.378], [4.217, 9.617, 18.708], [2.541, 0.63, 23.848], [8.01, 9.409, 19.668], [1.314, 7.647, 20.275], [3.838, 5.88, 23.475], [1.351, 0.306, 16.138], [6.421, 4.132, 22.372], [9.0, 4.03, 19.328], [10.232, 7.633, 23.902], [4.988, 4.131, 23.899], [2.544, 7.633, 23.85], [6.676, 1.855, 14.635], [1.28, 4.175, 20.292], [9.08, 9.38, 23.469], [2.578, 5.884, 21.893], [0.05, 2.383, 22.081], [5.296, 9.383, 22.082], [6.644, 4.074, 20.244], [9.082, 2.382, 23.47], [0.043, 0.548, 17.826], [2.491, 2.546, 19.721], [4.984, 0.632, 23.901], [5.498, 0.559, 17.98], [7.79, 0.633, 23.834], [10.231, 0.631, 23.898], [0.014, 7.632, 18.481], [1.447, 9.234, 18.181], [7.793, 4.134, 23.847], [6.578, 7.699, 20.182], [6.414, 0.632, 22.369], [7.824, 2.389, 21.886], [2.616, 9.242, 19.804], [0.053, 5.883, 22.086], [10.235, 4.13, 23.9], [2.98, 4.257, 18.226], [1.167, 0.632, 22.376], [9.082, 5.879, 23.472], [1.248, 4.712, 15.9], [4.792, 4.038, 16.558], [6.416, 7.632, 22.368], [3.776, 7.065, 17.066], [2.635, 5.707, 19.805], [3.836, 7.39, 19.853], [1.34, 6.086, 18.257], [2.576, 2.378, 21.895], [7.884, 5.833, 19.572], [5.298, 2.383, 22.081], [7.935, 2.348, 19.75], [9.062, 7.573, 19.955], [9.351, 9.318, 18.086], [8.879, 3.671, 14.593], [4.195, 1.923, 18.854], [5.106, 3.348, 14.47], [8.585, 10.019, 14.535], [4.306, 6.967, 13.26], [3.994, 4.201, 20.294], [2.224, 8.698, 15.95], [6.689, 0.571, 20.219], [9.128, 6.139, 14.247], [8.682, 1.67, 14.824], [0.159, 4.282, 17.789], [8.466, 0.995, 12.577], [6.507, 5.092, 14.313], [8.703, 7.576, 15.866], [4.916, 0.363, 16.198], [0.846, 5.422, 13.867], [3.024, 1.819, 14.594], [4.639, 0.099, 14.035], [9.226, 0.806, 19.559], [3.439, 5.264, 14.402]]}, "structure_after_r2SCAN": {"cell_angstrom": [10.5, 10.5, 29.0], "elements": "O O O O O O O O Si O Si O O O Si O Si O O Si O Si O O Si Si Si O O O Si O O O Si O Si O O O Si O O O O O O O O Si Si Si Si O Si O O O O Si O O Si O Si O Si O O O Si Si Hf O O Hf Hf O O O O Hf O O O O O Hf O Hf O O O O Hf O O Hf O Hf O Hf O O O O O O Hf O O O O Hf Hf Hf O Hf O O Hf O O O Hf O Hf O O O Hf Hf O O Hf O Hf O O O Hf O Hf O O O O Dy O Dy O Dy O O Sn Dy O O Sn O Dy O Dy O O", "tags": "001010101101101100101000000111100101010101101000101000101111001110101011212122221212212111121121211212122211222212112122112122122122112111121211111111111111111111111", "positions_angstrom": [[5.346, 7.885, 5.417], [6.791, 5.822, 5.818], [6.505, 8.322, 9.709], [0.037, 2.566, 6.633], [6.244, 6.644, 11.648], [3.437, 4.273, 8.052], [7.942, 8.71, 11.869], [1.665, 0.792, 5.665], [8.702, 9.771, 12.808], [8.403, 0.277, 10.222], [1.586, 2.216, 6.427], [7.284, 4.993, 9.842], [1.23, 7.999, 13.582], [2.336, 8.826, 7.164], [8.89, 0.29, 8.719], [1.611, 3.261, 9.824], [7.77, 0.373, 6.266], [4.191, 5.452, 5.794], [7.89, 4.725, 12.435], [1.474, 7.513, 7.64], [6.79, 2.22, 10.763], [8.383, 5.905, 6.087], [7.542, 0.557, 7.861], [5.347, 9.317, 7.614], [9.937, 8.491, 5.877], [5.214, 8.133, 8.728], [2.143, 9.734, 5.802], [-0.061, 1.872, 14.009], [2.9, 6.688, 11.641], [3.964, 8.233, 9.711], [1.228, 9.279, 12.614], [5.153, 6.782, 7.813], [8.458, 3.424, 7.953], [5.392, 4.195, 11.55], [2.932, 2.97, 8.867], [4.616, 1.831, 12.301], [5.375, 6.476, 6.216], [5.371, 8.962, 12.224], [8.534, 5.994, 7.712], [1.986, 9.074, 11.205], [9.028, 3.075, 6.455], [9.531, 2.541, 10.795], [9.932, 4.799, 9.599], [8.937, 9.77, 5.967], [0.538, 4.37, 11.952], [9.098, 7.178, 5.341], [3.725, 9.862, 5.361], [1.899, 6.135, 6.86], [5.664, 5.784, 17.948], [8.52, 4.809, 8.823], [6.499, 8.261, 11.33], [2.922, 4.879, 6.621], [5.168, 9.394, 5.985], [10.449, 7.977, 7.332], [7.741, 5.194, 14.024], [0.84, 8.941, 5.098], [10.324, 0.179, 8.255], [1.96, 10.504, 13.463], [10.225, 9.746, 12.323], [1.39, 1.294, 14.481], [6.382, 10.398, 5.552], [2.355, 1.893, 7.814], [2.608, 7.743, 10.458], [4.232, 2.511, 9.752], [8.252, 1.623, 11.109], [8.192, 1.866, 5.758], [5.209, 2.606, 11.047], [2.261, 3.598, 5.829], [1.641, 7.265, 9.238], [8.988, 4.465, 5.603], [0.216, 3.723, 10.553], [6.748, 5.107, 11.351], [3.343, 2.322, 22.968], [1.24, 0.57, 19.601], [2.054, 4.075, 23.338], [4.789, 7.663, 18.053], [0.678, 4.073, 21.868], [-0.444, 9.324, 21.571], [7.336, 5.817, 21.377], [7.33, 9.318, 21.376], [6.178, 9.195, 17.614], [3.34, 9.322, 22.968], [3.836, 8.569, 14.44], [4.809, 5.822, 21.57], [4.494, 7.572, 23.389], [8.459, 6.45, 17.13], [2.082, 9.322, 21.385], [4.742, 3.768, 18.204], [0.116, 7.681, 15.952], [2.753, 5.131, 16.047], [9.009, 1.748, 16.479], [7.3, 7.57, 23.329], [0.578, 2.418, 17.814], [6.236, 2.306, 17.731], [0.677, 7.574, 21.87], [3.645, 9.541, 17.977], [2.049, 0.572, 23.339], [7.533, 9.34, 19.158], [0.905, 7.575, 19.759], [3.346, 5.822, 22.966], [1.097, 0.389, 15.84], [5.929, 4.073, 21.863], [8.5, 4.08, 18.686], [9.74, 7.574, 23.393], [4.496, 4.072, 23.39], [2.052, 7.575, 23.341], [6.62, 2.197, 14.262], [0.866, 4.109, 19.862], [8.588, 9.322, 22.96], [2.086, 5.826, 21.384], [-0.442, 2.324, 21.572], [4.804, 9.324, 21.573], [6.231, 4.018, 19.742], [8.59, 2.323, 22.961], [-0.206, 0.579, 17.583], [2.045, 2.556, 19.244], [4.492, 0.573, 23.392], [5.075, 0.533, 17.554], [7.299, 0.574, 23.325], [9.739, 0.573, 23.389], [-0.354, 7.527, 18.062], [0.914, 9.214, 17.812], [7.302, 4.075, 23.338], [6.127, 7.657, 19.675], [5.922, 0.574, 21.86], [7.332, 2.331, 21.377], [2.195, 9.184, 19.331], [-0.439, 5.825, 21.576], [9.743, 4.071, 23.391], [2.59, 4.207, 17.793], [0.675, 0.573, 21.868], [8.59, 5.821, 22.963], [0.92, 4.788, 15.343], [4.446, 4.005, 16.174], [5.924, 7.574, 21.859], [3.238, 6.958, 16.716], [2.118, 5.639, 19.324], [3.381, 7.385, 19.407], [0.616, 5.792, 17.886], [2.084, 2.32, 21.386], [7.378, 5.82, 19.099], [4.806, 2.324, 21.572], [7.537, 2.332, 19.246], [8.623, 7.544, 19.444], [8.868, 9.229, 17.339], [8.591, 4.111, 14.946], [3.751, 1.865, 18.373], [4.768, 3.355, 14.149], [8.424, 9.543, 14.394], [4.464, 6.928, 13.219], [3.548, 4.154, 19.848], [2.05, 8.772, 15.736], [6.228, 0.497, 19.653], [8.562, 6.607, 14.161], [8.495, 2.056, 14.596], [-0.608, 4.137, 16.851], [8.264, 0.886, 12.601], [6.132, 5.348, 14.196], [8.705, 7.922, 15.615], [4.757, 0.564, 15.686], [1.062, 5.739, 13.396], [2.702, 2.207, 14.452], [4.432, 0.019, 13.659], [8.776, 0.666, 19.06], [3.19, 5.325, 14.024]]}, "notes_on_the_results": {"known_limit": "Where our DFT code holds a lanthanide's 4f shell in the core, it uses pslibrary's PAW files with an added f projector. That projector was set by agreement with VASP, so a repeat in VASP isn't wholly independent. "}, "run_times": ["melt and quench of 2 cells with the learned potential PET-MAD, 64 runs (165 atoms): 2,145 to 5,283 s each on 4 vCPUs (AMD EPYC, Intel Xeon).", "r²SCAN relaxation in our DFT code, 126 runs (165 atoms): 118 to 1,327 s each on 16 vCPUs (AMD EPYC, Intel Xeon).", "HSE06 single point in our DFT code, 4 runs (165 atoms): 868 to 1,175 s each on 16 vCPUs (AMD EPYC, Intel Xeon)."]}